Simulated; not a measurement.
{"formula": "LaAu2As2", "space_group": "Cmcm", "property": "plasma frequency and Fermi velocity", "method": {"name": "r²SCAN", "program": "The DFT code and BoltzTraP2 26.3.1", "known_error": "In our tests on 28 metals, its plasma frequencies missed the measured ones by 13% in the median and were mostly too high, most of all in the magnets Fe and FeSn, at 1.7 and 2.6 times the measured."}, "notes": ["BoltzTraP2 interpolated the bands from 1169 irreducible k-points. The sums over the Fermi surface are at 300 K, without spin–orbit coupling. The plasma frequency is Drude's, unscreened. All electrons are taken to have one mean free path λ, which isn't calculated. Correlations that make electrons heavier are left out."], "values": {"plasma_frequency_eV": 4.28, "rms_fermi_velocity_1e5_m_per_s": 7.07, "resistivity_times_mean_free_path_1e-16_ohm_m2": 21.3, "lowest_plasma_frequency_eV": 1.85, "highest_plasma_frequency_eV": 5.33, "resistivity_times_mean_free_path_along_best_axis_1e-16_ohm_m2": 14.9, "resistivity_times_mean_free_path_along_worst_axis_1e-16_ohm_m2": 77.4}, "structure": {"cell": {"a": 4.152, "b": 25.141, "c": 4.123}, "sites": [["La", "4c", 0, 0.154, 0.25], ["Au", "4c", 0, 0.5403, 0.25], ["Au", "4c", 0, 0.9562, 0.25], ["As", "4c", 0, 0.3874, 0.25], ["As", "4c", 0, 0.7502, 0.25]], "relaxed_in": "r²SCAN", "starting_structure": "a calculated one from the Alexandria database"}, "ground_state": {"method": "r²SCAN", "program": "dft", "energy_above_hull_meV_per_atom": 41, "magnetic_order": "none"}, "notes_on_the_results": {"notes": ["The plasma frequency is 5.33 eV along c, 4.82 along a and 1.85 along b, with a root mean square of 4.28. On their own k-mesh, these sums have 0.30 states per eV and atom at the Fermi level.", "The resistivity times λ is 14.9 × 10⁻¹⁶ Ω m² along c, 16.4 along a and 77.4 along b, with a harmonic mean of 21.3."]}, "run_times": {"this_property": ["r²SCAN single point with band energies, 7 runs (10 atoms, 196 k-points): from 15 s (bands at 80 k-points) to 72 s (bands at 1,169 k-points) on 16 vCPUs, summing to 4.3 min.", "BoltzTraP2, band interpolation and Boltzmann transport, 4 runs (10 atoms, 5 bands): from 7 s (80 irreducible k-points) to 13 s (1,169 irreducible k-points) on 4 vCPUs (AMD EPYC), summing to 34 s.", "Together these used 71 vCPU-minutes."]}}